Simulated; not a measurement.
{"formula": "BaCu2SnS4", "space_group": "P3_121", "property": "piezoelectric response", "method": {"name": "r²SCAN, from the Berry phases and stresses of strained cells, the Born charges and the vibrations at Γ, at 0 K", "program": "dft", "known_error": "In our tests of r²SCAN on three crystals like wurtzite, d₃₃ was 2 to 20% from the measured one, and a soft crystal's coefficients, or those whose electrons' and atoms' parts largely cancel, can be much further off."}, "notes": ["The coefficients are the independent ones of one domain, in Voigt's notation, with x along a and y in the plane of a and b. e is for a held strain, and d for a free crystal. Both change sign in the inverted crystal.", "The values leave out spin–orbit coupling.", "The remaining notes are on the crystal's structure and ground state.", "r²SCAN puts Cu's and Ag's filled d levels too high, so such a compound's gap is typically 0.6 to 1.1 eV too narrow, and can close."], "values": {"largest_longitudinal_e_C_per_m2": 0.14, "largest_longitudinal_d_pC_per_N": 2.4, "largest_shear_d_pC_per_N": 4.9, "size_of_hydrostatic_d_pC_per_N": 0.0, "largest_longitudinal_g_mV_m_per_N": 22.8, "largest_thickness_coupling_k2_percent": 0.2, "largest_shear_thickness_coupling_k2_percent": 0.6, "largest_clamped_film_e31f_C_per_m2": 0.2, "largest_harvesting_figure_GPa": 0.37, "e_C_per_m2": {"e11": 0.14, "e14": -0.03}, "d_pC_per_N": {"d11": 2.4, "d14": -1.0}, "elastic_constants_GPa": {"C11": 94.8, "C12": 38.8, "C13": 42.1, "C33": 96.9, "C44": 28.3, "C14": -0.7}}, "structure": {"cell": {"a": 6.389, "c": 15.718}, "sites": [["Ba", "3a", 0.4261, 0, "1/3"], ["Cu", "6c", 0.0635, 0.4321, 0.4214], ["Sn", "3b", 0.2945, 0, "5/6"], ["S", "6c", 0.0601, 0.5582, 0.0469], ["S", "6c", 0.1124, 0.7653, 0.502]], "relaxed_in": "r²SCAN", "starting_structure": "a calculated one from the Materials Project"}, "ground_state": {"method": "r²SCAN", "program": "dft", "energy_above_hull_meV_per_atom": 0, "magnetic_order": "none"}, "notes_on_the_results": {"notes": ["The longitudinal e is largest in size along a, at +0.14 C/m². Of that, −0.28 comes from the electrons with the atoms held, and +0.42 from the atoms' shifts.", "A plate's most nearly longitudinal thickness vibration has a coupling k² of up to 0.2%, with the plate's normal along a. Along it, the static permittivity with the cell held is 11.8, and the stiffness against stretching is 95 GPa. A shear thickness vibration's k² is up to 0.6%, with the normal along (x, y, z) = (0.00, −0.99, 0.10). Its motion is along (x, y, z) = (1.00, 0.00, 0.00), with an e of 0.14 C/m² in size and a stiffness at zero field of 28.1 GPa. The static permittivity along that normal is 11.8.", "In a film that its substrate holds in the plane, the transverse coefficient e₃₁,f, which is the charge on its faces for a stretch in the plane, is up to 0.20 C/m² in size, with the film's normal along a. With that normal, e₃₁,f is −0.20 C/m² for a stretch along (x, y, z) = (0.00, 0.98, 0.21), against −0.05 for one across that. Of the −0.20, +0.35 comes from the electrons with the atoms held, and −0.55 from the atoms' shifts. The harvesting figure e₃₁,f²/ε is up to 0.37 GPa, with the normal along a, where the film's relative permittivity is 11.8.", "In size, the largest longitudinal d is 2.4 pC/N, along a. The largest voltage coefficient g of a plate with electrodes on its faces, which is d over the free crystal's permittivity, both along its normal, is 22.8 mV m/N, along a. The largest shear coefficient of any cut is 4.9 pC/N in size, with the field along (x, y, z) = (0.00, −1.00, 0.10), and the shear in a plane that contains the field. The crystal isn't polar, so an equal pressure on all sides gives no polarisation."]}, "run_times": {"this_property": ["r²SCAN DFPT Γ-point phonons, permittivity and Born charges with their ground state (24 atoms, 72 k-points, further k-points of its own for the field's response): 6.9 min on 16 vCPUs (Intel Xeon 6975P-C).", "r²SCAN single point with Berry-phase polarisation, 5 runs (24 atoms, 147 k-points): 19 to 43 s each on 16 vCPUs (AMD EPYC), summing to 2.9 min.", "Together these used 2.6 vCPU-hours."]}}